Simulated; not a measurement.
{"formula": "BaBiO2Cl", "space_group": "Cmcm", "property": "quasiparticle band gap", "method": {"name": "G₀W₀ from r²SCAN, without phonons or spin–orbit coupling, but for the values that name the coupling", "program": "dft", "known_error": "In our tests on nine simple compounds of Tl, Pb or Bi, G₀W₀ from r²SCAN was 0.3 eV too wide on average with spin–orbit coupling."}, "notes": ["For the gap with spin–orbit coupling, each band edge is moved as the coupling moves it in r²SCAN.", "Excitons absorb light below this gap: by some tens of meV in a covalent semiconductor, by up to several tenths of an eV in an oxide, and by 1 to 4 eV where molecular ions or separate groups, such as NO₂⁻ or VO₄³⁻, hold them.", "The DFT code gives the quasiparticle levels, and our own scripts extrapolate them in plane waves and k-points and interpolate them onto a denser mesh of k-points.", "Coordinates of k are in the reciprocal axes of the conventional cell."], "values": {"band_gap_eV": 5.02, "gap_type": "indirect, but nearly direct", "valence_top_at": "zone-boundary point k = (0.5, 0.5, 0)", "conduction_bottom_at": "near k = (0.4, 0, 0)", "least_direct_gap_eV": 5.04, "least_direct_gap_at": "zone-boundary point k = (0.5, 0.5, 0)", "numerical_error_eV": 0.1, "quasiparticle_weight_at_valence_top": 0.78, "quasiparticle_weight_at_conduction_bottom": 0.84, "gap_between_the_same_states_in_r²SCAN_eV": 3.7, "gap_between_the_same_states_with_bare_exchange_eV": 10.9, "band_gap_with_spin_orbit_eV": 4.71, "least_direct_gap_with_spin_orbit_eV": 4.74}, "measured": ["Measured: band gap 3.71 eV (powder, UV-vis diffuse reflectance)."], "structure": {"cell": {"a": 5.919, "b": 13.066, "c": 5.712}, "sites": [["Ba", "4c", 0, 0.1186, 0.25], ["Bi", "4c", 0, 0.4244, 0.25], ["O", "8e", 0.2743, 0, 0], ["Cl", "4c", 0, 0.7535, 0.25]], "relaxed_in": "r²SCAN", "starting_structure": "a calculated one from the Materials Project"}, "ground_state": {"method": "r²SCAN", "program": "dft", "energy_above_hull_meV_per_atom": 0, "band_gap_eV": 3.7, "band_gap_with_spin_orbit_eV": 3.39, "magnetic_order": "none"}, "notes_on_the_results": {"notes": ["At their nearest, the two edges' k-points lie 0.26 Å⁻¹ apart.", "Other k-points, in another valley or along a flat band, lie so near an edge in energy that whether the gap is direct is too close to tell. Taken at face value, the valence band is 0.01 eV lower at a point near k = (0.44, 0, 0.04) than at the zone-boundary point k = (0.5, 0.5, 0), and the conduction band is 0.02 eV higher at the zone-boundary point k = (0.5, 0.5, 0) than at a point near k = (0.4, 0, 0).", "On 36 k-points, with the screening and the empty bands cut off at 100 eV, G₀W₀'s gap is an unconverged 4.61 eV. Extrapolating the mesh, from 15 and 36 points, changes that by 0.00 eV. Extrapolating the basis, by runs with harder PAW files and cutoffs of up to 260 eV on a coarser mesh, and by a remainder that is fitted to higher cutoffs in small cells, changes it by +0.41 eV. An edge lies between the mesh's points, where the correction is interpolated. The numerical error is about ±0.10 eV, mostly from the basis."]}, "run_times": {"this_property": ["G₀W₀@r²SCAN quasiparticle energies with their ground state, 4 runs (10 atoms): from 12 s (4 k-points, 546 bands, 100 eV screening cutoff) to 29 s (4 k-points, 1,115 bands, 165 eV screening cutoff) on 4 vCPUs (AMD EPYC), summing to 76 s.", "G₀W₀@r²SCAN quasiparticle energies with their ground state, 2 runs (10 atoms): 17 s (36 k-points, 546 bands, 100 eV screening cutoff) and 31 s (4 k-points, 2,155 bands, 260 eV screening cutoff) on 16 vCPUs.", "r²SCAN single point with band energies, 2 runs (10 atoms, 48 k-points): 7 s (bands at 2 k-points) and 10 s (bands at 13 k-points) on 4 vCPUs (AMD EPYC).", "r²SCAN+SOC single point with band energies (10 atoms, 48 k-points, with a search for the band edges over many further k-points): 10 s on 16 vCPUs (AMD EPYC).", "Together these used 22 vCPU-minutes."]}}